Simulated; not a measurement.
{"formula": "HgFe2Cl8", "space_group": "C2/m", "property": "band gap", "method": {"name": "HSE06, without phonons or spin–orbit coupling, but for the values that name the coupling", "program": "dft", "known_error": "In our tests on 44 magnetic insulators of 3d metals, HSE06 missed the measured gap, mostly an edge of absorption, by 0.7 eV on average, and was usually too wide."}, "notes": ["Whether the gap is direct is judged in the zone of the magnetic cell, which is twice as large as the crystal's primitive cell and folds its bands.", "Excitations within a partly filled d shell can absorb light far below this gap.", "That is with the moments along c, and is only an estimate, since a magnet's band edges may be other states in the two methods.", "The remaining notes are on the crystal's structure and ground state.", "r²SCAN+U+rVV10 can choose the wrong magnetic order, or give one to a crystal that really has none."], "structure": {"cell": {"a": 12.952, "b": 7.408, "c": 6.156, "beta": 95.43}, "sites": [["Hg", "2a", 0, 0, 0], ["Fe", "4i", 0.181, 0, 0.6303], ["Cl", "4i", 0.1769, 0, 0.2674], ["Cl", "4i", 0.3417, 0, 0.7554], ["Cl", "8j", 0.0918, 0.2348, 0.7483]], "relaxed_in": "r²SCAN+U+rVV10 (U = 2.5 eV on Fe)", "starting_structure": "a calculated one from the Alexandria database"}, "values": {"band_gap_eV": 3.23, "gap_type": "direct", "least_direct_gap_eV": 3.23, "band_gap_with_spin_orbit_eV": 3.21, "sizes_of_the_largest_moments_within_atomic_spheres_μB": {"Fe": 3.9, "Cl": 0.19}}, "ground_state": {"method": "r²SCAN+U+rVV10", "program": "dft", "energy_above_hull_meV_per_atom": 71, "band_gap_eV": 2.38, "band_gap_with_spin_orbit_eV": 2.36, "magnetic_order": "antiferromagnetic"}, "notes_on_the_results": {"notes": ["The gap with spin–orbit coupling is HSE06's, less the 0.02 eV that the coupling takes from the gap in r²SCAN+U+rVV10 on this structure."]}, "run_times": {"this_property": ["HSE06 single point with band energies (22 atoms, 18 k-points, bands at 5 k-points, spin-polarised): 58 s on 32 vCPUs (Intel Xeon)."]}}